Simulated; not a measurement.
{"formula": "KSr2Nb3O9", "space_group": "P-3m1", "property": "relaxed structure and formation energy", "method": {"name": "r²SCAN", "program": "dft", "known_error": "On oxides and halides in our tests, it missed measured formation enthalpies by 0.07 eV per atom and volumes by 1% on average. Its competing phases and elements may have used any of our builds. Put on one zero, their energies agreed within 0.13 meV per atom in nine of ten, but about one magnetic run in fifty ended in another state."}, "notes": ["A learned potential took the relaxation's first steps, and DFT finished it. No distortion of lower symmetry was looked for, except any that an order of spins or orbitals brings, so the crystal may be unstable against one.", "The hull is built from a list of measured and predicted phases of these elements, in the same method. Most of those were relaxed by a learned potential and then loosely by DFT, which in a few left the potential's cell as it was.", "In our tests the cohesive energies of 22 transition metals missed by 0.4 eV per atom on average, and a compound carries its elements' errors in proportion.", "The states at the Fermi level are averaged over about 0.1 eV.", "A label such as Nb1 counts that element's sites, in the structure's order.", "The formation energy is relative to bcc K, fcc Sr (ferromagnetic in r²SCAN, unlike the real metal; the moments lower that metal by about 8 meV per Sr atom), bcc Nb and O₂ molecules.", "Our list of phases has no other structure of this formula, so none was compared."], "values": {"formation_energy_eV_per_atom": -3.028, "energy_above_hull_meV_per_atom": 0, "cohesive_energy_eV_per_atom": 6.31, "band_gap_eV": 0.0, "states_at_fermi_level_per_eV_per_atom": 0.21, "unenhanced_sommerfeld_coefficient_mJ_per_K2_per_mol_of_atoms": 0.48, "density_g_per_cm3": 5.42, "volume_Å3_per_atom": 13.02, "magnetic_order": "none", "dimensions_of_bonding": 3, "is_polar": false, "nearest_neighbours_Å": {"Nb–O": 2.0, "Sr–O": 2.82, "K–O": 2.85}, "neighbours": {"K": "12 O (6 at 2.85 and 6 at 2.89 Å) [KO₁₂ cuboctahedron]", "Sr": "12 O (3 at 2.82, 3 at 2.83 and 6 at 2.85 Å) [SrO₁₂ cuboctahedron]", "Nb1": "6 O at 2.01 Å [NbO₆ octahedron]", "Nb2": "6 O (3 at 2.00 and 3 at 2.02 Å) [NbO₆ octahedron]", "O1": "2 Nb at 2.00 Å (180° apart), 2 Sr at 2.83 Å and 2 K at 2.85 Å", "O2": "2 Nb at 2.01 and 2.02 Å (177° apart), 3 Sr (1 at 2.82 and 2 at 2.85 Å) and 1 K at 2.89 Å"}, "shortest_distances_of_other_pairs_Å": {"Sr–Nb": 3.45, "K–Nb": 3.48}, "lowest_mixture_of_other_formulas": [{"formula": "KSrNb2O6", "space_group": "P4/mmm", "share_of_atoms": 0.667, "formation_energy_eV_per_atom": -2.983, "structure_is_by_analogy": true}, {"formula": "SrNbO3", "space_group": "Pnma", "share_of_atoms": 0.333, "formation_energy_eV_per_atom": -3.095, "structure_is_from": "the Materials Project"}], "energy_above_that_mixture_meV_per_atom": -8}, "structure": {"cell": {"a": 5.69, "c": 6.962}, "sites": [["K", "1a", 0, 0, 0], ["Sr", "2d", "1/3", "2/3", 0.3305], ["Nb", "1b", 0, 0, 0.5], ["Nb", "2d", "1/3", "2/3", 0.8355], ["O", "3e", 0.5, 0, 0], ["O", "6i", 0.1691, 0.8309, 0.6615]], "relaxed_in": "r²SCAN", "before_relaxation": {"source": "a calculated one, made by putting other elements into a structure from the Materials Project or the Crystallography Open Database and relaxing it with the learned potential PET-OMat", "space_group": "P-3m1", "cell": {"a": 5.769, "c": 7.056}, "sites": [["K", "1a", 0, 0, 0], ["Sr", "2d", "1/3", "2/3", 0.331], ["Nb", "1b", 0, 0, 0.5], ["Nb", "2d", "1/3", "2/3", 0.8352], ["O", "3e", 0.5, 0, 0], ["O", "6i", 0.1692, 0.8308, 0.661]]}}, "notes_on_the_results": {"notes": ["Through its 12 O, Sr shares faces with 3 Sr and 8 Nb, and corners with 9 Sr. Through its 6 O, Nb1 shares faces with 6 Sr, and corners with 6 Nb (Nb–O–Nb 177°). Through its 6 O, Nb2 shares faces with 5 Sr, and corners with 6 Nb (Nb–O–Nb 177 to 180°). That count leaves out K.", "The relaxed crystal is itself among the listed phases, one built by analogy with a form of KBa₂Nb₃O₉.", "No lower state came from starting with parallel or opposed spins. The first, coarse run had moments, which died in the relaxation.", "Its Fermi level lies about 0.9 eV above a gap of about 2.6 eV, with 2 electrons between them for every 15 atoms."]}, "run_times": {"relaxation_and_ground_state": ["The learned potential PET-MAD, first guess at the structure, which DFT may not use (15 atoms): 14 s on 4 vCPUs (AMD EPYC).", "r²SCAN single point, 9 runs (15 atoms): from 7 s (5×5×5 k-mesh, light settings) to 23 s (5×5×5 k-mesh, spin-polarised, light settings) on 4 vCPUs (Intel Xeon), summing to 1.9 min.", "r²SCAN single point, 4 runs: from 6 s (15 atoms, 525 k-points) to 21 s (30 atoms, 72 k-points, spin-polarised, light settings) on 16 vCPUs (Intel Xeon), summing to 62 s.", "r²SCAN relaxation, 2 runs (15 atoms, 243 k-points, spin-polarised, 5 steps): 9 to 26 s each on 16 vCPUs (Intel Xeon).", "r²SCAN single point with band energies (15 atoms, 288 k-points, bands at 131 k-points): 14 s on 16 vCPUs (Intel Xeon).", "Together these used 38 vCPU-minutes."]}}